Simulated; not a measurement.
{"material": "amorphous SiO₂/largely crystalline HfO₂ with an oxide layer of Al", "family": "dipole layers between amorphous silica and largely crystalline hafnia", "design": {"dopant": "Al", "codopant": null, "share": 50}, "added_cations_1e14_per_cm2": {"Al": 7.26}, "method": "Learned potentials made this structure. NEP89 quenched the two films, and PET-MAD relaxed them, and then, with every mass set to 25 u, melted the middle of the stack at 5000 K, held it at 3200 K for 4.5 ps, cooled it to 1400 K in 9 ps and then to 100 K, and relaxed it. r²SCAN at 500 eV (PAW, Γ point, dipole correction) then relaxed it for up to 12 steps, towards 0.12 eV/Å. Atoms tagged 0 stayed where the potentials put them, and those tagged 2 moved as one body. The undoped stacks' and crystalline oxides' values were calculated beforehand in the DFT code, with the same PAW files. A threshold shift is the vacuum step of a blank, which is the same stack with a layer of HfO₂, less this stack's.", "check_against_measurements": "This method missed its check: for six elements, differences between mean shifts were 0.32 V off, where 0.25 was allowed and predicting no change gives 0.44. That supports a large change's direction, and not its size. The other quantities are unchecked. Measured with Al alone, in other stacks: +40 mV for each 10¹⁴/cm² (Suarez-Segovia et al., IEEE Electron Device Letters), and +0.12 V for 0.56 nm of its oxide (Zheng et al., IEEE Transactions on Electron Devices, 2022).", "limits": "There is no silicon channel, gate metal or fixed charge, and the layer was put at the interface by hand. The potentials have no explicit long-range electrostatics. PET-MAD's energies favour large dipoles more than r²SCAN's do, so it probably exaggerates differences between layers. The slab's free faces can set its gap. The melt's height is fixed by an assumed volume for each oxide, which the added thickness mostly repeats.", "note": "This is one small glass. Its step scatters from glass to glass by 0.6 to 1.2 V, depending on the layer, so only the mean of many is a prediction. A state's shares are as the DFT code divides it among the atoms, and another division would give other shares.", "zero_of_the_shifts": "The blank only adds HfO₂ to HfO₂, which should shift nothing, yet its vacuum step lies 0.26 ± 0.05 V from that of the stack with no layer, for an unknown cause. So the zero of these shifts is unsure by about that much, and those from the blank were mostly more negative than the measured ones.", "threshold_shift_of_all_cells_V": {"mean": 0.183, "standard_error": 0.08, "cells": 128, "mean_from_the_stack_with_no_layer": 0.448}, "r2SCAN": {"vacuum_step_hafnia_less_silica_eV": -2.989, "slab_gap_eV": 3.753, "highest_filled_state_shares": {"O": 0.96, "Si": 0.02, "Hf": 0.01, "Al": 0.01}, "lowest_empty_state_shares": {"O": 0.4, "Si": 0.0, "Hf": 0.6, "Al": 0.0}, "threshold_shift_V": 1.132, "largest_force_left_eV_per_angstrom": 0.112, "dopants": {"Al": {"effective_coordination_number": 3.9, "oxygen_bond_angstrom": 1.765, "share_of_its_oxygens_on_Si": 0.46, "share_of_its_oxygens_on_Hf": 0.42}}, "Si_O_Si_bridges": 41, "oxygens_on_one_Si": 14, "O_O_bonds": 0}, "structure_from_the_learned_potentials": {"cell_angstrom": [10.5, 10.5, 29.0], "elements": "O O Si O Si O O O O O Si Si O O O O O O O Si O O Si O O O O O Si O O O O Si O Si O Si O O Si O O O Si O O O Si O Si Si Si Si Si O O O O O O O O O Si Si Si Si O Si O Si Hf O O O Hf Hf O O O O O O Hf Hf O O O O O O O O O O O O O O O Hf Hf O O Hf Hf O O Hf Hf O O O Hf O O Hf Hf Hf O Hf O O O O O Hf O O Hf Hf O Hf O O O O Hf Hf O O Hf Hf Al O O Al Al O Al O O O Al O O Al O O O O Al Al", "tags": "00010011011110000011101100110101000001010110010010111111110011111000000011221221212122212111122122222211211112222122112211212112221121111212111211111111111111111111", "positions_angstrom": [[3.497, 2.172, 6.495], [4.709, 10.22, 8.822], [0.591, 2.062, 8.857], [7.359, 2.516, 9.192], [2.102, 1.363, 6.505], [1.678, 7.81, 5.397], [0.726, 2.106, 10.46], [3.55, 3.366, 11.674], [9.574, 1.588, 8.513], [8.43, 0.749, 10.86], [7.102, 3.946, 9.816], [9.372, 5.178, 11.494], [5.987, 3.965, 10.955], [1.025, 2.388, 5.84], [9.637, 4.157, 6.588], [4.038, 8.484, 6.049], [7.383, 0.137, 8.464], [5.687, 0.768, 6.655], [5.145, 8.202, 10.592], [4.638, 4.551, 11.612], [2.189, 1.117, 15.576], [10.448, 8.305, 9.13], [4.676, 1.007, 9.841], [8.542, 4.346, 10.398], [1.365, 6.654, 7.778], [8.922, 6.267, 8.208], [7.8, 8.131, 9.767], [2.41, 7.8, 10.037], [2.509, 8.99, 6.155], [9.666, 6.603, 10.821], [2.26, 10.498, 5.63], [3.312, 1.025, 10.745], [4.19, 7.248, 8.426], [8.236, 1.189, 9.332], [9.948, 6.637, 5.862], [6.011, 10.142, 7.796], [7.526, 5.428, 6.168], [3.961, 7.255, 10.019], [5.747, 3.474, 6.57], [8.722, 7.982, 16.376], [4.978, 2.168, 7.109], [8.521, 5.164, 12.881], [0.329, 4.435, 11.692], [4.911, 2.234, 8.752], [9.001, 5.64, 6.717], [6.998, 9.411, 11.99], [5.216, 6.1, 6.53], [1.629, 1.094, 8.053], [0.381, 2.825, 11.86], [0.963, 3.523, 8.217], [6.721, 8.146, 11.016], [9.178, 7.32, 9.446], [6.442, 0.143, 16.245], [3.213, 1.868, 12.141], [10.069, 7.861, 15.476], [4.051, 5.806, 10.756], [6.965, 6.759, 11.76], [1.649, 2.165, 12.812], [6.573, 4.87, 8.623], [2.074, 9.091, 7.708], [7.337, 1.262, 13.271], [5.842, 1.018, 10.977], [9.625, 2.442, 12.713], [0.971, 3.716, 15.339], [7.137, 0.52, 11.863], [6.244, 4.941, 7.016], [4.938, 7.596, 7.058], [1.471, 7.997, 8.703], [6.199, 8.6, 7.33], [1.042, 6.544, 6.178], [1.518, 5.007, 5.895], [0.704, 3.779, 6.614], [9.903, 9.144, 19.399], [4.891, 2.704, 19.228], [6.332, 6.559, 21.788], [9.832, 4.036, 21.598], [6.51, 3.978, 19.509], [8.082, 5.444, 22.08], [8.078, 9.323, 23.534], [8.113, 9.957, 19.887], [6.332, 4.035, 21.596], [8.167, 5.23, 19.923], [2.832, 6.558, 21.789], [10.225, 10.256, 17.626], [4.581, 5.444, 22.08], [1.08, 0.196, 22.066], [8.085, 6.884, 23.6], [2.801, 5.263, 18.04], [9.831, 1.315, 21.78], [2.709, 10.237, 17.835], [9.557, 7.332, 18.657], [9.816, 5.047, 17.537], [4.566, 5.136, 19.966], [4.579, 9.324, 23.538], [4.582, 6.883, 23.603], [8.027, 2.725, 19.387], [6.329, 9.287, 21.584], [4.58, 4.07, 23.549], [9.832, 6.561, 21.778], [4.58, 1.628, 23.594], [9.832, 9.29, 21.582], [6.332, 8.033, 23.17], [4.63, 6.436, 18.186], [4.493, 0.001, 19.857], [2.832, 9.284, 21.584], [8.006, 6.442, 17.436], [9.712, 3.776, 19.436], [1.028, 2.679, 19.769], [10.128, 2.517, 17.694], [1.081, 5.444, 22.079], [9.832, 8.032, 23.165], [1.082, 4.07, 23.551], [1.081, 1.627, 23.597], [4.579, 7.942, 19.663], [2.832, 8.033, 23.171], [2.831, 1.311, 21.778], [0.911, 7.83, 16.495], [4.393, 1.175, 18.135], [9.832, 2.777, 23.178], [6.331, 2.777, 23.176], [1.011, 5.19, 19.875], [1.085, 1.285, 18.281], [8.08, 4.07, 23.552], [7.506, 5.938, 15.323], [2.83, 4.034, 21.595], [6.72, 7.633, 18.394], [10.162, 6.47, 14.698], [4.58, 0.195, 22.064], [1.077, 6.883, 23.6], [6.331, 1.311, 21.782], [6.403, 6.149, 13.538], [2.829, 3.868, 19.454], [8.081, 1.628, 23.598], [2.86, 9.011, 19.549], [1.071, 10.472, 19.897], [6.314, 5.131, 17.877], [1.156, 7.938, 19.735], [1.08, 9.323, 23.536], [1.028, 6.509, 18.297], [8.081, 0.198, 22.065], [2.833, 7.722, 17.912], [5.174, 7.579, 13.639], [6.269, 9.198, 19.473], [2.831, 2.777, 23.174], [1.156, 2.146, 14.656], [2.773, 2.373, 17.985], [5.042, 1.106, 16.072], [8.665, 2.065, 14.125], [10.099, 3.63, 16.357], [5.037, 4.834, 13.144], [4.901, 8.22, 15.17], [10.09, 1.388, 15.017], [6.193, 9.318, 15.462], [4.79, 6.984, 16.354], [9.525, 10.495, 15.95], [3.458, 9.283, 15.315], [7.895, 0.744, 15.965], [2.365, 8.856, 16.614], [8.752, 3.595, 15.172], [10.156, 9.308, 14.806], [3.938, 1.119, 13.347], [6.176, 0.006, 17.889], [8.949, 5.249, 14.539], [3.688, 0.553, 14.952]]}, "structure_after_r2SCAN": {"cell_angstrom": [10.5, 10.5, 29.0], "elements": "O O Si O Si O O O O O Si Si O O O O O O O Si O O Si O O O O O Si O O O O Si O Si O Si O O Si O O O Si O O O Si O Si Si Si Si Si O O O O O O O O O Si Si Si Si O Si O Si Hf O O O Hf Hf O O O O O O Hf Hf O O O O O O O O O O O O O O O Hf Hf O O Hf Hf O O Hf Hf O O O Hf O O Hf Hf Hf O Hf O O O O O Hf O O Hf Hf O Hf O O O O Hf Hf O O Hf Hf Al O O Al Al O Al O O O Al O O Al O O O O Al Al", "tags": "00010011011110000011101100110101000001010110010010111111110011111000000011221221212122212111122122222211211112222122112211212112221121111212111211111111111111111111", "positions_angstrom": [[3.497, 2.172, 6.495], [4.709, 10.22, 8.822], [0.591, 2.062, 8.857], [7.353, 2.509, 9.218], [2.102, 1.363, 6.505], [1.678, 7.81, 5.397], [0.745, 2.107, 10.459], [3.52, 3.41, 11.702], [9.574, 1.588, 8.513], [8.44, 0.72, 10.854], [7.088, 3.945, 9.815], [9.391, 5.18, 11.467], [5.958, 3.942, 10.942], [1.025, 2.388, 5.84], [9.637, 4.157, 6.588], [4.038, 8.484, 6.049], [7.383, 0.137, 8.464], [5.687, 0.768, 6.655], [5.141, 8.214, 10.602], [4.637, 4.571, 11.612], [2.242, 1.051, 15.584], [10.448, 8.305, 9.13], [4.694, 1.006, 9.836], [8.525, 4.337, 10.42], [1.365, 6.654, 7.778], [8.922, 6.267, 8.208], [7.798, 8.121, 9.763], [2.408, 7.807, 10.041], [2.509, 8.99, 6.155], [9.672, 6.607, 10.809], [2.26, 10.498, 5.63], [3.33, 1.059, 10.743], [4.19, 7.248, 8.426], [8.236, 1.189, 9.332], [9.948, 6.637, 5.862], [6.011, 10.142, 7.796], [7.526, 5.428, 6.168], [3.957, 7.27, 10.014], [5.747, 3.474, 6.57], [8.843, 7.962, 16.377], [4.978, 2.168, 7.109], [8.562, 5.192, 12.877], [0.346, 4.44, 11.687], [4.911, 2.234, 8.752], [9.001, 5.64, 6.717], [7.028, 9.364, 12.001], [5.216, 6.1, 6.53], [1.629, 1.094, 8.053], [0.401, 2.829, 11.846], [0.963, 3.523, 8.217], [6.718, 8.118, 11.002], [9.18, 7.324, 9.429], [6.525, 0.106, 16.205], [3.226, 1.895, 12.133], [10.179, 7.82, 15.46], [4.048, 5.827, 10.773], [6.944, 6.7, 11.709], [1.66, 2.158, 12.808], [6.573, 4.87, 8.623], [2.074, 9.091, 7.708], [7.382, 1.211, 13.277], [5.85, 0.977, 10.99], [9.634, 2.451, 12.682], [1.064, 3.639, 15.352], [7.157, 0.473, 11.854], [6.244, 4.941, 7.016], [4.938, 7.596, 7.058], [1.471, 7.997, 8.703], [6.199, 8.6, 7.33], [1.042, 6.544, 6.178], [1.518, 5.007, 5.895], [0.704, 3.779, 6.614], [10.017, 9.104, 19.362], [5.017, 2.654, 19.185], [6.446, 6.499, 21.759], [9.946, 3.976, 21.569], [6.62, 3.922, 19.479], [8.196, 5.383, 22.051], [8.191, 9.263, 23.505], [8.225, 9.904, 19.862], [6.446, 3.974, 21.567], [8.274, 5.181, 19.902], [2.945, 6.498, 21.76], [10.335, 10.214, 17.591], [4.695, 5.384, 22.051], [1.194, 0.136, 22.037], [8.199, 6.824, 23.571], [2.92, 5.228, 18.016], [9.945, 1.255, 21.751], [2.825, 10.2, 17.809], [9.67, 7.288, 18.646], [9.907, 5.0, 17.512], [4.681, 5.088, 19.941], [4.693, 9.264, 23.509], [4.695, 6.823, 23.574], [8.142, 2.674, 19.388], [6.442, 9.227, 21.555], [4.694, 4.01, 23.52], [9.946, 6.501, 21.749], [4.693, 1.568, 23.566], [9.946, 9.23, 21.553], [6.446, 7.973, 23.141], [4.759, 6.408, 18.157], [4.6, -0.035, 19.83], [2.945, 9.224, 21.555], [8.114, 6.404, 17.402], [9.821, 3.73, 19.406], [1.129, 2.631, 19.744], [10.214, 2.472, 17.676], [1.194, 5.384, 22.05], [9.946, 7.971, 23.136], [1.196, 4.01, 23.522], [1.195, 1.567, 23.568], [4.693, 7.902, 19.644], [2.945, 7.973, 23.142], [2.944, 1.25, 21.749], [1.029, 7.78, 16.471], [4.496, 1.128, 18.099], [9.945, 2.717, 23.149], [6.445, 2.716, 23.147], [1.13, 5.145, 19.848], [1.187, 1.253, 18.245], [8.194, 4.01, 23.523], [7.587, 5.921, 15.328], [2.943, 3.974, 21.566], [6.838, 7.593, 18.381], [10.25, 6.409, 14.719], [4.693, 0.134, 22.035], [1.19, 6.822, 23.571], [6.445, 1.251, 21.753], [6.465, 6.12, 13.51], [2.939, 3.831, 19.417], [8.195, 1.568, 23.569], [2.973, 8.974, 19.52], [1.184, 10.431, 19.867], [6.427, 5.091, 17.857], [1.268, 7.899, 19.714], [1.194, 9.262, 23.508], [1.141, 6.477, 18.273], [8.195, 0.137, 22.036], [2.942, 7.692, 17.892], [5.244, 7.553, 13.608], [6.382, 9.158, 19.44], [2.945, 2.716, 23.145], [1.23, 2.088, 14.639], [2.882, 2.334, 17.982], [5.124, 1.064, 16.041], [8.721, 2.033, 14.089], [10.172, 3.575, 16.331], [5.082, 4.826, 13.145], [4.996, 8.196, 15.134], [10.15, 1.346, 14.974], [6.293, 9.288, 15.408], [4.915, 6.98, 16.341], [9.612, 10.449, 15.915], [3.554, 9.255, 15.294], [7.986, 0.703, 15.986], [2.464, 8.828, 16.589], [8.832, 3.567, 15.149], [10.279, 9.266, 14.793], [3.96, 1.161, 13.346], [6.25, -0.068, 17.846], [9.009, 5.226, 14.522], [3.747, 0.531, 14.926]]}, "run_times": ["melt and quench of 2 cells with the learned potential PET-MAD, 64 runs (164 atoms): 2,243 to 5,578 s each on 4 vCPUs (AMD EPYC, Intel Xeon).", "r²SCAN relaxation, 128 runs (164 atoms): 92 to 671 s each on 16 vCPUs (AMD EPYC, Intel Xeon).", "HSE06 single point, 4 runs (164 atoms): 344 to 856 s each on 16 vCPUs (AMD EPYC, Intel Xeon)."]}